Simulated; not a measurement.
{"formula": "Zr4FePd", "space_group": "P4/mcc", "property": "magnetocrystalline anisotropy and orbital moments", "method": {"name": "r²SCAN with spin–orbit coupling, in the projected form, by second variation, summed by tetrahedra", "program": "dft", "known_error": "On 20 ferromagnetic metals in our tests, given their measured structures and orders, it had the measured easy direction for 16 and the anisotropy constant within a factor of two for 10, but another order can reverse its sign. r²SCAN has no unique form for spins that can tilt. On 60 random magnets with small cells, in the DFT code but with smearing, older PAW data and coarser k-meshes, the spin–orbit part in its multicollinear form, which we trust less, differed from the projected form's by a median of 21%, and had the other sign for 6. In the projected form, second variation came within 10% of self-consistent runs for 56 of the 58 of those that had both."}, "notes": ["The anisotropy is for 0 K, and includes the dipolar energy. We haven't tested the orbital moments against measurements.", "The remaining notes are on the crystal's structure and ground state.", "r²SCAN puts the magnetic metals Cr, Fe and Co too low in energy beside many of their compounds, so one that has been made can seem unstable, most of all where that element is among its competing phases.", "r²SCAN can give a metal moments that are too large, or that the real one lacks, and can choose the wrong order."], "caution": "The crystal's structure or ground state is in some doubt; see the notes after the results.", "structure": {"cell": {"a": 6.594, "c": 5.398}, "sites": [["Zr", "8m", 0.1544, 0.3285, 0], ["Fe", "2a", 0, 0, 0.25], ["Pd", "2c", 0.5, 0.5, 0.25]], "relaxed_in": "r²SCAN", "starting_structure": "a calculated one from the Alexandria database"}, "values": {"anisotropy_constant_MJ_per_m3": 0.18, "anisotropy_energy_meV_per_magnetic_atom": 0.14, "easy_axis": "a", "hard_axis": "c", "direction_is_clear_of_the_k_point_error": true, "orbital_moments_μB": {"spins along a": {"Zr": -0.004, "Fe": 0.042}, "spins along b": {"Zr": -0.005, "Fe": 0.043}}}, "ground_state": {"method": "r²SCAN", "program": "dft", "energy_above_hull_meV_per_atom": 59, "magnetic_order": "antiferromagnetic"}, "notes_on_the_results": {"notes": ["In the calculated order, spins are parallel out to 5.40 Å, and opposed in half of the Fe–Fe pairs at 6.59 Å and in half at 7.12 Å. The real crystal's pattern can be another.", "Spin–orbit coupling is added to the collinear state by second variation. In r²SCAN the spin moments within atomic spheres are Zr ±0.16 and ±0.12; Fe ±2.07 μB.", "The easiest direction is a. Spins along b cost 0.135 meV per magnetic atom more, and along c, the hardest, 0.332. The barrier between the first two is K = 0.185 MJ/m³, to within about 0.018 from the k-points and how they are summed. The order has less symmetry than the crystal, and this is for the domain whose spins are reversed by the shortest step along b and kept by that along a.", "In meV per magnetic atom, the energy along b less that along a is made of +0.113 from spin–orbit coupling in second variation with smearing, +0.021 from removing the smearing and +0.002 from the dipolar fields between the atoms (without a sample's shape). Half the change in each element's spin–orbit energy is Zr +0.077, Fe +0.022, Pd +0.014. That splits what two elements cause together equally between them, and would add up to the first part if second order were exact.", "Orbital moments are means over a site's atoms, projected on orthogonalised (Löwdin) atomic orbitals, in second variation, and positive where parallel to the atom's spin.", "The dipolar part is summed over the spin density of the run without spin–orbit coupling. It leaves out each atom's field on itself, taking an atom to be all the points that lie nearest to it. With touching spheres as the atoms, it would be +0.001 meV per magnetic atom, in place of +0.002.", "In its projected form, r²SCAN sees the spin density only along the direction that is being tested, so a tilt of the spins away from that direction has no exchange field.", "The finest k-mesh has 864 points. The directions' energies are summed on it by tetrahedra, which have no smearing but converge more slowly with the k-mesh. The density, the spin and orbital moments and the elements' shares have a Gaussian smearing of 0.1 eV. The PAW data and the cutoff, of 561 eV, are the defaults of the DFT code.", "The remaining notes are on the crystal's structure and ground state.", "In its magnetic order, a distortion strains the crystal by up to 1.5% and shifts atoms by up to 0.01 Å, which is averaged out in the structure that is given."]}, "run_times": {"this_property": ["r²SCAN single point (24 atoms, 108 k-points, spin-polarised): 95 s on 16 vCPUs (Intel Xeon).", "NumPy and SciPy, dipolar sum over the spin density: 21 s on 16 vCPUs (Intel Xeon).", "r²SCAN single point with force-theorem magnetic anisotropy, continued from the converged state (24 atoms, 108 k-points, 864-point k-mesh for the non-self-consistent bands, spin-polarised): 13 min on 16 vCPUs (Intel Xeon).", "Together these used 4.0 vCPU-hours."]}}